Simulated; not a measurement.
{"formula": "YPt2Ge2", "space_group": "P4/nmm", "property": "optical response and colour of a metal", "method": {"name": "r²SCAN", "program": "dft", "known_error": "In our tests on 21 metals, its reflectance near 633 nm missed the measured one by 4 percentage points in the median, but by 19 to 28 in copper, TiN and AuAl₂, and in an earlier test by 38 in VN."}, "notes": ["The spectrum is that of independent particles, without local fields or spin–orbit coupling. The free electrons' damping isn't calculated, but taken as 0.1 eV. The transitions between bands are smeared by 0.1 eV, and their lifetimes, which would smooth peaks and dips, are left out.", "A reflectance is a flat surface's at normal incidence, and the colour is that of its mirror reflection in daylight. They and ε are means over polarisations. The film is free-standing and has that mean ε, and the sunlight is AM1.5G. The sphere is far smaller than the wavelength, and a value for a range is a mean over photon energy.", "The lowest plasmon is taken as the first energy at which ε₁ rises through zero with an ε₂ under 2, or under 5 if that zero is sharp. The strongest peak of energy loss can lie far higher. Over 8 eV ε₁ often grazes zero, so the plasmon can be many eV wide, and another zero could have counted. Its energy hasn't been tested against measurement."], "values": {"unscreened_plasma_energy_of_free_electrons_eV": 4.87, "least_unscreened_plasma_energy_over_polarisations_eV": 3.54, "polarisation_of_plasmon_and_onset": "across c", "lowest_plasmon_eV": 16.73, "interband_onset_eV": null, "reflectance_percent": {"450 nm": 40, "550 nm": 44, "633 nm": 55, "650 nm": 56}, "permittivity_at_633_nm": {"ε1": -4.3, "ε2": 14}, "interband_ε2": {"0.5 eV": 49, "0.75 eV": 34, "1 eV": 28, "1.25 eV": 22, "1.5 eV": 18, "2 eV": 13, "3 eV": 10, "5 eV": 7.8}, "plasmonic_quality_−ε1/ε2_at_633_nm": 0.31, "colour_CIELAB": {"L*": 74, "a*": 9, "b*": 8, "C*": 12}, "sunlight_absorbed_by_an_opaque_piece_percent": 42, "daylight_through_a_10_nm_film_percent": 40, "width_of_hyperbolic_range_eV": 0.0, "absorption_of_a_small_sphere_in_water_um2_per_um3": {"400 to 700 nm": 21, "700 to 1350 nm": 6.6}, "mean_interband_ε2_from_800_to_2500_nm": 28}, "structure": {"origin_choice": 2, "cell": {"a": 4.289, "c": 10.019}, "sites": [["Y", "2c", 0.25, 0.25, 0.2496], ["Pt", "2a", 0.75, 0.25, 0], ["Pt", "2c", 0.25, 0.25, 0.6258], ["Ge", "2b", 0.75, 0.25, 0.5], ["Ge", "2c", 0.25, 0.25, 0.8674]], "relaxed_in": "r²SCAN", "starting_structure": "a calculated one from the Open Quantum Materials Database"}, "ground_state": {"method": "r²SCAN", "program": "dft", "energy_above_hull_meV_per_atom": 16, "magnetic_order": "none"}, "notes_on_the_results": {"notes": ["The DFT code found the electrons' ground state again for the spectrum, with its own PAW datasets, at the structure that an earlier build had relaxed. The spectrum's ε₁ includes, at each photon energy, the part from the empty bands above those that are summed, and from the atoms' cores where their datasets allow that.", "The free electrons' plasma energy is 4.87 eV (5.4 across c and 3.5 along c). The plasmon is given for light polarised across c, where the crystal conducts best. That polarisation's ε₁ first rises through zero at 2.30 eV, but with an ε₂ of 9.8 that is too damped to count as a plasmon. The lowest zero that is sharp, or has little loss, is the plasmon at 16.73 eV.", "For light polarised across c, the ε₂ of the transitions between bands is already over 1 at 0.3 eV, the lowest energy that is looked at, so no onset is given. A clear window, in which it stays under 1 just above the plasmon, is looked for only where the plasmon lies under 5 eV.", "At 633 nm, depending on the polarisation, it reflects 53% across c and 60% along c, a contrast of 7 points.", "Between 0.5 and 5 eV, a small sphere of it in water absorbs with its most prominent peak at 2.24 eV, where its cross-section for each volume is 25 μm² per μm³ and ε is −2.3 + 8.0i for the polarisation that absorbs most. By 5 eV that cross-section has risen further, to 53. The sphere's plasmon needs ε₁ near −3.5 and a small ε₂.", "From 5.65 eV to 6.29 eV, ε₁ is negative for one polarisation and positive for another, and that is the widest of several such stretches. But to count as hyperbolic it has to be larger in size than ε₂ in both, and no such range is 0.05 eV wide. Within that stretch it comes nearest at 5.80 eV, where ε is 1.8 + 7.5i across c and −0.59 + 7.2i along c.", "ε₁ only grazes zero at the plasmon of 16.73 eV, so a small change in ε₁ would remove that crossing. At energies just above the plasmon it stays under 0.04, and it turns negative again at 17.10 eV. Its widest positive stretch after that is from 17.41 eV to the spectrum's end, at 24.00 eV.", "The remaining notes are on the crystal's structure and ground state.", "The crystal lies 16 meV per atom above another structure of this formula, one built by analogy with a form of LaPt₂Ge₂, in space group P2_1/c."]}, "run_times": {"this_property": ["r²SCAN single point with independent-particle optics (10 atoms, 294 k-points, 87 empty bands, k·p interpolation between 147 of the k-points): 41 s on 16 vCPUs (Intel Xeon)."]}}